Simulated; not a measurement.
{"material": "amorphous SiO₂/largely crystalline HfO₂ with an oxide layer of 75% Dy and 25% Ce", "family": "dipole layers between amorphous silica and largely crystalline hafnia", "design": {"dopant": "Ce", "codopant": "Dy", "share": 75}, "added_cations_1e14_per_cm2": {"Ce": 1.81, "Dy": 5.44}, "method": "Learned potentials made this structure. NEP89 quenched the two films, and PET-MAD relaxed them, and then, with every mass set to 25 u, melted the middle of the stack at 5000 K, held it at 3200 K for 4.5 ps, cooled it to 1400 K in 9 ps and then to 100 K, and relaxed it. r²SCAN in our DFT code at 500 eV (PAW, Γ point, dipole correction) then relaxed it for up to 12 steps, towards 0.12 eV/Å. Atoms tagged 0 stayed where the potentials put them, and those tagged 2 moved as one body. The undoped stacks' and crystalline oxides' values were calculated beforehand in our DFT code, with the same PAW files. A threshold shift is the vacuum step of a blank, which is the same stack with a layer of HfO₂, less this stack's. The learned potential is poor for open 4f shells, so it melted Y in place of Dy, and only the DFT relaxation tells the two apart. There Dy is trivalent, with its 4f electrons held in the core, so their levels are left out of the gap.", "check_against_measurements": "This method missed its check: for six elements, differences between mean shifts were 0.32 V off, where 0.25 was allowed and predicting no change gives 0.44. That supports a large change's direction, and not its size. The other quantities are unchecked. No measured shift was compared for Ce. Measured with Dy alone, in other stacks: about −0.25 V from a 1 nm cap, of which an unknown share reached the interface (Van Elshocht et al., Journal of Vacuum Science and Technology B 27, 209, 2009).", "limits": "There is no silicon channel, gate metal or fixed charge, and the layer was put at the interface by hand. The potentials have no explicit long-range electrostatics. PET-MAD's energies favour large dipoles more than r²SCAN's do, so it probably exaggerates differences between layers. The slab's free faces can set its gap. The melt's height is fixed by an assumed volume for each oxide, which the added thickness mostly repeats.", "note": "This is one small glass. Its step scatters from glass to glass by 0.6 to 1.2 V, depending on the layer, so only the mean of many is a prediction. A state's shares are as our DFT code divides it among the atoms, and another division would give other shares.", "caution": "Some of these results are doubtful; see the notes after them.", "zero_of_the_shifts": "The blank only adds HfO₂ to HfO₂, which should shift nothing, yet its vacuum step lies 0.26 ± 0.05 V from that of the stack with no layer, for an unknown cause. So the zero of these shifts is unsure by about that much, and those from the blank were mostly more negative than the measured ones.", "threshold_shift_of_all_cells_V": {"mean": -0.515, "standard_error": 0.065, "cells": 123, "mean_from_the_stack_with_no_layer": -0.246}, "r2SCAN": {"vacuum_step_hafnia_less_silica_eV": -1.494, "slab_gap_eV": 1.264, "highest_filled_state_shares": {"Si": 0.0, "O": 0.95, "Hf": 0.02, "Dy": 0.03, "Ce": 0.01}, "lowest_empty_state_shares": {"Si": 0.0, "O": 0.06, "Hf": 0.01, "Dy": 0.0, "Ce": 0.93}, "threshold_shift_V": 0.09, "largest_force_left_eV_per_angstrom": 0.159, "dopants": {"Ce": {"effective_coordination_number": 5.07, "oxygen_bond_angstrom": 2.248, "share_of_its_oxygens_on_Si": 0.17, "share_of_its_oxygens_on_Hf": 0.83}, "Dy": {"effective_coordination_number": 4.99, "oxygen_bond_angstrom": 2.266, "share_of_its_oxygens_on_Si": 0.42, "share_of_its_oxygens_on_Hf": 0.58}}, "Si_O_Si_bridges": 44, "oxygens_on_one_Si": 8, "O_O_bonds": 0}, "structure_from_the_learned_potentials": {"cell_angstrom": [10.5, 10.5, 29.0], "elements": "Si O Si O O Si Si O Si O O O O Si O Si O O O O Si O Si O O Si Si Si O O O O Si O O Si O O O Si O O O Si O Si O O O O O O O Si Si O O O O O O O Si Si Si O Si O O Si O O O Hf O O O Hf Hf O Hf O O O O O O O O O O Hf O O O Hf O O O Hf O O O O O Hf O O O Hf O Hf O Hf Hf O Hf O O O O O Hf Hf O Hf Hf O O O Hf O Hf Hf O O Hf O O O Hf O Hf Hf O O Dy O O Ce O Dy O Ce Dy O Dy Dy O Dy O O O O O", "tags": "000011000110111111111010000111101010110101001101010011001110000000001100122111212212122122211111112122112221221221221211122211112212211221222111111111111111111111111", "positions_angstrom": [[4.75, 7.036, 8.505], [2.42, 5.132, 5.759], [0.911, 1.338, 6.024], [9.968, 1.146, 5.255], [8.613, 0.741, 12.39], [7.315, 5.587, 9.192], [4.015, 5.354, 6.137], [6.361, 6.863, 8.715], [9.177, 10.267, 5.688], [10.078, 8.09, 9.513], [6.606, 1.797, 9.85], [8.077, 5.046, 7.858], [2.158, 3.674, 12.342], [4.146, 0.574, 10.781], [6.346, 4.419, 9.744], [9.695, 8.395, 11.073], [3.136, 4.47, 10.066], [10.094, 7.063, 11.957], [4.636, 0.442, 9.242], [2.095, 8.687, 9.391], [1.753, 4.693, 9.249], [4.184, 5.686, 7.746], [3.022, 8.256, 10.661], [8.884, 2.545, 7.97], [4.571, 6.675, 5.349], [6.017, 2.934, 6.112], [1.333, 4.062, 6.353], [5.091, 0.033, 13.463], [2.477, 7.51, 11.949], [7.458, 3.317, 11.961], [3.436, 9.713, 11.222], [9.097, 10.41, 7.328], [0.61, 3.54, 11.723], [2.568, 8.235, 5.368], [5.241, 0.724, 11.976], [8.727, 3.839, 6.997], [8.145, 8.635, 11.424], [6.311, 0.697, 14.336], [7.56, 3.459, 5.907], [9.061, 5.788, 11.911], [10.188, 4.301, 6.36], [6.822, 0.81, 20.204], [1.618, 2.688, 5.518], [0.97, 7.788, 8.721], [1.383, 6.227, 8.933], [9.868, 0.697, 11.381], [4.386, 8.223, 7.445], [0.281, 1.96, 11.921], [6.209, 0.022, 7.364], [9.619, 0.868, 9.785], [0.701, 8.116, 7.186], [10.209, 9.089, 5.168], [0.615, 3.97, 10.161], [3.39, 3.397, 11.253], [6.171, 10.5, 5.734], [0.667, 1.459, 7.624], [8.409, 5.798, 10.397], [3.151, 1.858, 10.802], [4.193, 7.363, 9.969], [5.818, 1.536, 5.273], [7.659, 10.104, 5.158], [1.819, 3.884, 7.874], [4.148, 8.184, 5.822], [5.887, 1.155, 8.474], [1.2, 8.951, 5.882], [4.926, 4.071, 5.72], [9.696, 1.158, 8.214], [5.078, 9.391, 5.233], [10.008, 4.514, 12.402], [6.424, 3.16, 10.769], [1.77, 10.483, 5.894], [5.759, 2.565, 7.683], [1.705, 2.268, 18.313], [4.318, 2.485, 23.418], [0.318, 9.489, 21.829], [6.644, 4.266, 20.202], [3.828, 9.08, 18.742], [8.06, 0.848, 18.447], [6.984, 7.735, 22.315], [1.432, 7.805, 20.204], [4.32, 5.984, 23.416], [3.175, 0.736, 23.839], [1.436, 5.871, 18.022], [5.617, 7.734, 23.787], [5.298, 5.942, 14.397], [0.32, 5.987, 21.829], [5.568, 9.488, 21.831], [8.788, 9.469, 14.713], [0.365, 4.235, 23.784], [8.094, 2.485, 22.026], [8.096, 5.986, 22.024], [3.931, 5.021, 15.458], [6.583, 7.822, 19.669], [9.535, 7.47, 16.631], [9.218, 2.725, 18.493], [5.506, 2.519, 19.784], [9.443, 7.7, 19.88], [1.521, 0.572, 20.189], [8.424, 4.235, 23.837], [8.327, 7.364, 18.236], [5.565, 2.486, 21.83], [3.176, 7.736, 23.838], [8.957, 9.484, 18.107], [9.514, 0.667, 19.94], [0.315, 2.484, 21.826], [9.569, 2.484, 23.414], [3.173, 4.236, 23.842], [3.586, 0.205, 14.087], [5.615, 4.234, 23.786], [9.572, 9.484, 23.417], [9.259, 5.554, 18.62], [9.569, 5.984, 23.414], [0.368, 0.736, 23.786], [0.353, 6.14, 19.721], [1.733, 4.236, 22.313], [2.846, 9.486, 22.027], [5.499, 9.659, 19.532], [5.568, 5.985, 21.83], [1.197, 8.373, 15.214], [1.04, 9.761, 17.893], [9.65, 4.483, 16.0], [8.426, 0.737, 23.841], [4.32, 9.486, 23.416], [6.983, 0.735, 22.316], [6.316, 10.338, 17.868], [0.057, 9.423, 19.675], [10.323, 9.392, 16.106], [4.059, 3.901, 19.508], [2.843, 2.486, 22.028], [2.847, 5.984, 22.027], [2.491, 4.166, 18.185], [5.616, 0.737, 23.788], [1.732, 0.735, 22.312], [8.249, 4.097, 17.238], [6.584, 2.583, 18.088], [8.095, 9.486, 22.033], [1.734, 7.735, 22.313], [6.978, 5.834, 17.682], [8.426, 7.733, 23.841], [0.367, 7.737, 23.785], [6.982, 4.235, 22.313], [1.212, 4.215, 20.079], [2.769, 0.274, 18.445], [0.274, 2.278, 19.71], [0.064, 9.726, 11.543], [8.21, 1.178, 16.439], [2.415, 1.832, 15.193], [2.188, 3.901, 16.192], [4.964, 3.482, 11.672], [5.448, 5.798, 19.251], [2.517, 6.181, 14.739], [2.998, 8.141, 13.886], [7.915, 6.045, 13.044], [8.724, 1.237, 14.442], [5.754, 1.685, 16.212], [4.446, 3.144, 14.88], [0.641, 6.037, 15.933], [6.489, 4.31, 13.675], [4.265, 0.939, 19.686], [7.453, 8.262, 13.377], [7.16, 3.448, 15.549], [5.323, 8.907, 13.461], [4.134, 5.332, 17.433], [0.349, 0.78, 15.268], [3.611, 1.09, 16.814]]}, "structure_after_r2SCAN": {"cell_angstrom": [10.5, 10.5, 29.0], "elements": "Si O Si O O Si Si O Si O O O O Si O Si O O O O Si O Si O O Si Si Si O O O O Si O O Si O O O Si O O O Si O Si O O O O O O O Si Si O O O O O O O Si Si Si O Si O O Si O O O Hf O O O Hf Hf O Hf O O O O O O O O O O Hf O O O Hf O O O Hf O O O O O Hf O O O Hf O Hf O Hf Hf O Hf O O O O O Hf Hf O Hf Hf O O O Hf O Hf Hf O O Hf O O O Hf O Hf Hf O O Dy O O Ce O Dy O Ce Dy O Dy Dy O Dy O O O O O", "tags": "000011000110111111111010000111101010110101001101010011001110000000001100122111212212122122211111112122112221221221221211122211112212211221222111111111111111111111111", "positions_angstrom": [[4.75, 7.036, 8.505], [2.42, 5.132, 5.759], [0.911, 1.338, 6.024], [9.968, 1.146, 5.255], [8.466, 0.765, 12.14], [7.318, 5.584, 9.187], [4.015, 5.354, 6.137], [6.361, 6.863, 8.715], [9.177, 10.267, 5.688], [10.131, 8.115, 9.59], [6.632, 1.769, 9.826], [8.077, 5.046, 7.858], [2.092, 3.633, 12.347], [4.011, 0.622, 10.645], [6.375, 4.405, 9.78], [9.674, 8.37, 11.145], [3.078, 4.537, 10.098], [10.109, 7.023, 11.992], [4.55, 0.503, 9.138], [2.16, 8.705, 9.238], [1.718, 4.705, 9.234], [4.184, 5.686, 7.746], [2.995, 8.283, 10.56], [8.884, 2.545, 7.97], [4.571, 6.675, 5.349], [6.017, 2.934, 6.112], [1.333, 4.062, 6.353], [4.907, 0.325, 13.301], [2.316, 7.578, 11.792], [7.38, 3.25, 12.012], [3.293, 9.778, 11.158], [9.097, 10.41, 7.328], [0.534, 3.525, 11.68], [2.568, 8.235, 5.368], [5.165, 0.799, 11.755], [8.727, 3.839, 6.997], [8.119, 8.562, 11.473], [6.064, 1.122, 14.118], [7.56, 3.459, 5.907], [9.024, 5.802, 11.9], [10.188, 4.301, 6.36], [6.563, 1.27, 19.821], [1.618, 2.688, 5.518], [0.97, 7.788, 8.721], [1.358, 6.228, 8.919], [9.839, 0.664, 11.347], [4.386, 8.223, 7.445], [0.213, 1.955, 11.894], [6.209, 0.022, 7.364], [9.686, 0.795, 9.754], [0.701, 8.116, 7.186], [10.209, 9.089, 5.168], [0.579, 3.966, 10.134], [3.326, 3.402, 11.212], [6.171, 10.5, 5.734], [0.667, 1.459, 7.624], [8.442, 5.79, 10.363], [3.018, 1.907, 10.676], [4.229, 7.406, 9.979], [5.818, 1.536, 5.273], [7.659, 10.104, 5.158], [1.819, 3.884, 7.874], [4.148, 8.184, 5.822], [5.887, 1.155, 8.474], [1.2, 8.951, 5.882], [4.926, 4.071, 5.72], [9.696, 1.158, 8.214], [5.078, 9.391, 5.233], [9.932, 4.478, 12.378], [6.405, 3.106, 10.761], [1.77, 10.483, 5.894], [5.759, 2.565, 7.683], [1.445, 2.766, 17.87], [4.066, 2.959, 23.022], [0.066, 9.963, 21.434], [6.396, 4.731, 19.807], [3.569, 9.573, 18.29], [7.846, 1.315, 18.087], [6.732, 8.209, 21.92], [1.211, 8.279, 19.804], [4.069, 6.458, 23.021], [2.923, 1.21, 23.444], [1.189, 6.339, 17.628], [5.365, 8.208, 23.392], [5.427, 6.399, 14.228], [0.068, 6.461, 21.434], [5.316, 9.962, 21.436], [8.376, 9.728, 14.464], [0.113, 4.709, 23.389], [7.842, 2.959, 21.631], [7.844, 6.46, 21.629], [3.837, 5.652, 15.143], [6.3, 8.291, 19.302], [9.33, 7.9, 16.4], [9.007, 3.186, 18.107], [5.271, 2.975, 19.398], [9.215, 8.144, 19.566], [1.292, 1.061, 19.784], [8.172, 4.709, 23.442], [8.081, 7.805, 17.943], [5.314, 2.96, 21.435], [2.924, 8.21, 23.443], [8.653, 9.892, 17.839], [9.288, 1.151, 19.564], [0.063, 2.958, 21.431], [9.318, 2.958, 23.018], [2.922, 4.71, 23.447], [3.37, 0.688, 13.747], [5.364, 4.708, 23.391], [9.32, 9.958, 23.022], [8.978, 5.977, 18.366], [9.317, 6.458, 23.019], [0.116, 1.21, 23.391], [0.129, 6.607, 19.341], [1.481, 4.71, 21.918], [2.594, 9.96, 21.632], [5.22, 10.147, 19.121], [5.316, 6.459, 21.434], [0.754, 8.837, 14.824], [0.743, 10.262, 17.517], [9.48, 5.036, 15.72], [8.174, 1.211, 23.446], [4.068, 9.96, 23.021], [6.731, 1.209, 21.92], [6.053, 10.827, 17.478], [-0.198, 9.882, 19.306], [9.9, 9.882, 15.783], [3.836, 4.348, 19.061], [2.591, 2.96, 21.633], [2.595, 6.458, 21.632], [2.249, 4.648, 17.757], [5.364, 1.211, 23.393], [1.481, 1.209, 21.917], [8.086, 4.583, 16.906], [6.398, 3.02, 17.724], [7.843, 9.96, 21.638], [1.483, 8.209, 21.918], [6.731, 6.29, 17.326], [8.174, 8.207, 23.446], [0.115, 8.211, 23.39], [6.73, 4.709, 21.918], [1.004, 4.683, 19.684], [2.489, 0.753, 18.02], [0.058, 2.754, 19.316], [0.043, 9.713, 11.64], [8.197, 1.387, 16.117], [2.126, 2.346, 14.763], [2.043, 4.458, 15.751], [4.902, 3.466, 11.606], [5.207, 6.271, 18.905], [2.492, 6.909, 14.54], [2.517, 8.826, 13.524], [7.838, 6.074, 12.958], [8.422, 1.643, 14.052], [5.467, 2.11, 15.936], [4.36, 3.73, 14.605], [0.469, 6.609, 15.541], [6.264, 4.519, 13.488], [4.005, 1.427, 19.248], [7.094, 8.252, 13.362], [7.133, 3.655, 15.227], [5.054, 9.216, 13.443], [3.912, 5.898, 17.116], [0.106, 1.199, 14.819], [3.318, 1.59, 16.395]]}, "notes_on_the_results": {"known_limit": "Where our DFT code holds a lanthanide's 4f shell in the core, it uses pslibrary's PAW files with an added f projector. That projector was set by agreement with VASP, so a repeat in VASP isn't wholly independent. "}, "run_times": ["melt and quench of 2 cells with the learned potential PET-MAD, 64 runs (165 atoms): 2,135 to 6,013 s each on 4 vCPUs (AMD EPYC, Intel Xeon).", "r²SCAN relaxation in our DFT code, 128 runs (165 atoms): 300 to 4,334 s each on 16 vCPUs (AMD EPYC, Intel Xeon).", "HSE06 single point in our DFT code, 4 runs (165 atoms): 596 to 1,143 s each on 16 vCPUs (AMD EPYC, Intel Xeon)."]}